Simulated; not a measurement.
{"material": "amorphous La₀.₆Ca₀.₄O₁.₃ on Ge", "family": "amorphous insulators on silicon, germanium and other cubic channels", "design": {"channel": "Ge", "host": "La", "guest": "Ca", "share": 0.4, "nitrogen": 0}, "what": "band alignment of amorphous La₀.₆Ca₀.₄O₁.₃ and Ge(001), as the mean of 10 stacks", "method": "A stack is periodic, with two abrupt interfaces on Ge(001), and has no native oxide, interlayer, hydrogen or fixed charge. The insulator has just enough extra anions to take the electrons of the faces' cut bonds. The insulator was melted and quenched between the faces by the learned potential PET-MAD, with every mass set to 25 u, under restraints that keep the channel whole, its back bonds free of anions, the anions apart and the film unpolarised. Then r²SCAN relaxed it for up to about eight steps at one k-point, with the channel's inner planes held, and lined up the two sides by the potentials at their atoms. The insulator's edges are medians over 6 cells of the glass alone, which PET-MAD quenched and r²SCAN relaxed. They are from PBE0 with 1/ε∞ of exact exchange, in one snapshot of PET-MAD's zero-point and 300 K vibrations. The channel's edges are HSE06's at r²SCAN's lattice, with the valence edge raised as spin–orbit coupling raises r²SCAN's. The code is our DFT code, but for the channel's lattice and spin–orbit shift and the glass's ε∞, which are VASP's. The optical permittivity is from r²SCAN in VASP.", "check_against_measurements": {"summary": "This method failed its check, against internal photoemission from one group on 12 channels and photoemission from seven groups on silicon. Between channels, a change in the insulator's conduction edge over the channel's valence edge was 0.68 eV off (root mean square), where 0.5 was allowed and predicting no change gives 0.70. A change of insulator was 0.69 eV off for electrons, against 0.64, and 0.87 for holes, against 0.92. Without silica, both were about twice as far off as predicting no change. Against internal photoemission, the conduction edges of insulators other than silica lay 0.5 eV too low on silicon, on average, and 0.5 eV too high on germanium. Barriers for holes were 0.7 eV too high on average, and Al₂O₃'s and HfO₂'s on silicon 0.9 to 2.3 eV too high. Nine of the alloy channels weren't compared, SiGe among them. The channel's gap, which the barrier for electrons subtracts, is unchecked, as are the density, the permittivity and the bonds.", "properties": {}}, "caveats": ["The potential feels no long-range field, and it sets where the ions near the interface end up, and so the interface's dipole. Melting eight pairs again in r²SCAN moved their mean barriers by up to 0.7 eV, and the standard errors leave that out.", "A stack has a gap if r²SCAN gives it over 0.3 eV at its one k-point. The others are averaged in, and the mean is unsound if they are the majority.", "By our own rule, a cell is partly crystallised if its cations' strongest Bragg peak is over half a perfect crystal's. Glassy ones have 0.15 to 0.4 of it, and some lie between.", "The hybrid's gaps of these glasses can miss those of real films by about 2 eV either way. Silica's is 9.9 eV against a measured 8.9 (Afanas'ev and Stesmans, 2000)."], "against_photoemission": "This very pair wasn't compared. In the check's Hf₂La₂O₇ on Ge, the insulator's conduction edge over the channel's valence edge is 0.71 eV above one group's measured value, and the barrier for holes is 0.65 eV below what follows from that group's gap of the insulator. This design may miss by another amount.", "percent_of_stacks_with_a_gap": 80.0, "channel_gap_ev": 0.618, "values": {"electron_barrier_ev": 2.456, "hole_barrier_ev": 1.91, "insulator_gap_ev": 4.983, "density_g_cm3": 4.748, "optical_permittivity": 3.702}, "standard_errors_of_sampling": {"electron_barrier_ev": 0.095, "hole_barrier_ev": 0.093, "insulator_gap_ev": 0.071, "density_g_cm3": 0.033, "optical_permittivity": 0.023}, "standard_deviation_between_stacks_ev": 0.251, "with_the_glass_edges_from": {"r2scan": {"electron_barrier_ev": 1.86, "hole_barrier_ev": 0.848}, "hse06": {"electron_barrier_ev": 2.148, "hole_barrier_ev": 1.518}, "dielectric_dependent_pbe0_at_rest": {"electron_barrier_ev": 2.533, "hole_barrier_ev": 2.031}}, "partly_crystallised_but_counted_with_the_rest": {"stacks": "1 of 10", "cells_of_the_glass": "0 of 6"}, "definitions": "The barrier for holes is the channel's valence edge less the insulator's, and that for electrons is the insulator's conduction edge less the channel's. By our own rule, the glass's valence edge passes over one filled level for every 20 anions, which in oxides usually puts it 0.2 to 0.7 eV under the highest, and with nitrogen can put it further. Its conduction edge passes over up to as many empty levels that are spread over fewer than ten atoms.", "run_times": ["r²SCAN and HSE06 on the channel's crystal in our DFT code (8 atoms): 44 s on 16 vCPUs (Intel Xeon).", "melt, quench and vibrations of the glass with PET-MAD, 6 runs (99 atoms): 762 to 4,415 s each on 4 vCPUs (AMD EPYC, Intel Xeon).", "r²SCAN relaxation of the glass in our DFT code, 6 runs (99 atoms): 246 to 858 s each on 16 vCPUs (AMD EPYC, Intel Xeon).", "levels of the glass in our DFT code, once with HSE06 and twice with dielectric-dependent PBE0, 6 runs (99 atoms): 327 to 1,084 s each on 16 vCPUs (AMD EPYC, Intel Xeon).", "melt and quench of the insulator on the channel with PET-MAD, 10 runs (219 atoms): 725 to 1,985 s each on 16 vCPUs (AMD EPYC, Intel Xeon).", "r²SCAN relaxation of the stack in our DFT code, 10 runs (219 atoms): 311 to 862 s each on 16 vCPUs (AMD EPYC, Intel Xeon)."]}